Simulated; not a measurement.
{"fragment": "SiH2OH", "formula": "SiH3O", "face": "Mo₅Si₃(110)", "about": "Part of a network of reactions for the thermal atomic layer deposition of Mo5Si3 on itself. The slab was cut from the crystal at rev-vdW-DF2's lattice (a = 9.661, c = 4.905 Å), and is 6.8 Å thick, with its lowest 39% of atoms held and Si outermost. In rev-vdW-DF2 it had the lowest surface energy of 18 endings of 3 low-index faces that aren't polar, each in its smallest cell, at chemical potentials midway between those of the film's equilibria with its two neighbouring solids. In rev-vdW-DF2's tests of this slab with Cl, CO and an adatom, a finer k-mesh than the energies' moved an energy of adsorption by up to 0.01 eV (0.7%), a wider cell (where the site was the same) by 0.010 eV (0.5%), and more held layers by 0.11 eV (5.8%), where the percentages are of those energies' mean size.", "method": "Plane-wave PAW DFT. rev-vdW-DF2 made the structures and vibrations, from starts that learned potentials proposed, and r²SCAN+rVV10, optB88-vdW and RPBE are single points on those structures. optB88-vdW is close kin to rev-vdW-DF2, so their agreement shows little, and RPBE has no dispersion, so it binds large fragments too weakly. A star marks what is adsorbed. Each fragment is alone in its cell on a clean face, where a film that grows is crowded and rough. Energies are electronic, with no zero-point energy unless they say so. The slab is Mo30Si24, with its lowest 21 atoms held, in a cell of 1.01 nm² by 22.5 Å, with a dipole correction. Its k-mesh is 2×2 shifted for structures and 3×3 for energies, which are extrapolated from a Gaussian smearing of 0.2 eV. Each energy had a search for lower electronic states. rev-vdW-DF2's also tested for a magnet, and the other methods have spin only where it found one. Free molecules and solids were relaxed in rev-vdW-DF2 too, in cells and meshes of their own, and each method has one cutoff for them and the slab. Atoms count as bonded within 1.22 times the sum of their covalent radii plus 0.1 Å, and hollows of different stacking aren't told apart. Wavenumbers are with the slab held still, so by the reduced mass the stretch of a bond to one of its atoms is too low, by up to about half where that atom is much the lighter.", "search": "The learned potential PET-MAD relaxed 40 starts, which were made by docking it at random sites. It then tried 16 changes to the lowest. Another learned potential relaxed 96 more starts. DFT relaxed 4 of the proposed structures.", "known_errors": ["Against 9 binding energies of H, O and small molecules on Ru, Rh and Ir, derived from measurements, the mean absolute error was 0.33 eV (29% of the mean size) in rev-vdW-DF2, 0.49 (43%) in r²SCAN+rVV10, 0.33 (29%) in optB88-vdW and 0.29 (25%) in RPBE. In rev-vdW-DF2, all of them were too strong. RPBE's error is mostly that of NH₃ and two alkanes, which it binds too weakly or not at all. In rev-vdW-DF2, 7 differences between them of over 0.2 eV (0.61 on average) were 25% off, and 100% had the right sign. So rev-vdW-DF2 missed our pass mark (0.2 eV and 25%, with differences under 50% off and 85% right in sign). Trends between faces are barely tested. No measured case had a halogen, a precursor or a large ligand, or was on Mo or a compound.", "A random 75 early fragments were searched again, about three times as hard and from another seed. In rev-vdW-DF2 that found a state over 0.1 eV lower (3% of a mean formation energy) in 6 of them, by at most 0.8 eV. The larger ones among them had had about 50 to 65 starts on PET-MAD, where later ones have 112."], "first_starts_that_became_something_else_on_PET-MAD": {"SiHOH* + H*": 3}, "formation_energy_eV": {"reaction": "H2O(g) + SiH4(g) → SiH2OH* + 1.5 H2(g)", "rev-vdW-DF2": -2.14, "r²SCAN+rVV10": -2.27, "optB88-vdW": -2.13, "RPBE": -1.43, "range": "0.84 eV, 42% of their mean size (0.14 eV without RPBE)", "signs": "agree"}, "in_rev-vdW-DF2": {"bonded": "Si to 2 Mo; H to 1 Mo", "bonds_to_the_slab_Å": {"Si3–Mo(s)": [2.47, 2.73], "H5–Mo(s)": [1.81]}, "own_bonds_Å": {"O1–H2": 0.97, "O1–Si3": 1.66, "Si3–H4": 1.5, "Si3–H5": 1.66}, "bader_charge_e": -0.16, "bader_charges_e": {"O1": -1.37, "H2": 0.56, "Si3": 1.84, "H4": -0.63, "H5": -0.55}, "work_function_eV": {"clean": 4.92, "with_it": 5.13}, "d_band_centre_of_the_bonded_atoms_when_clean_eV": -0.32, "largest_move_of_a_slab_atom_Å": 0.22, "wavenumbers_cm-1": "52 102 186 226 307 329 483 643 773 822 893 1338 1568 2129 3673", "poses_and_their_eV_above_it_on_the_structures_mesh": [["Si to 2 Mo; H to 1 Mo", 0.0], ["Si to 2 Mo; H to 1 Mo", 0.05], ["O to 1 Mo; Si to 2 Mo", 0.41], ["Si to 1 Mo and 1 Si; H to 1 Mo", 0.53]], "structure_Å": "O1 0.00 0.00 2.38; H2 -0.61 0.65 1.98; Si3 0.93 -0.90 1.34; H4 1.80 -1.66 2.28; H5 -0.04 -2.19 1.01; Mo(s) 1.67 -0.12 -0.89; Mo(s) -0.21 -2.16 -0.80"}, "run_times": ["a search for a fragment's poses with the learned potential PET-MAD (59 atoms): 181 s on 16 vCPUs (AMD EPYC).", "relaxations with a learned potential, and not DFT (59 atoms): 19 s on one shared H100.", "rev-vdW-DF2 relaxation of a slab, 5 runs (54 to 59 atoms): 20 to 113 s each on 16 vCPUs (AMD EPYC, Intel Xeon).", "rev-vdW-DF2 single point on a slab, with a search for lower electronic states, 3 runs (54 to 59 atoms): 14 to 332 s each on 16 vCPUs (AMD EPYC, Intel Xeon).", "r²SCAN+rVV10 single point on a slab, with a search for lower electronic states, 2 runs (54 to 59 atoms): 105 to 130 s each on 16 vCPUs (AMD EPYC, Intel Xeon).", "optB88-vdW single point on a slab, with a search for lower electronic states, 2 runs (54 to 59 atoms): 19 to 57 s each on 16 vCPUs (AMD EPYC, Intel Xeon).", "RPBE single point on a slab, with a search for lower electronic states, 2 runs (54 to 59 atoms): 16 to 62 s each on 16 vCPUs (AMD EPYC, Intel Xeon).", "rev-vdW-DF2 force constants of an adsorbate by finite differences in the DFT code (59 atoms): 704 s on 16 vCPUs (Intel Xeon)."]}